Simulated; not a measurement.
{"formula": "Co2FeSnO6", "space_group": "R3", "property": "orbital make-up of the electronic states", "method": {"name": "r²SCAN+U (U = 2.3 eV on Co and 2.5 eV on Fe), with Löwdin's projections of the states", "program": "our DFT code", "known_error": "In our tests on eleven compounds of Cr to Ni, VASP's U, which acts on other orbitals than our DFT code's, gave the d states 1 to 9 points more of the valence edge, in one made the lowest empty state another band's, and moved the d states' centre up by up to 0.4 eV and the anion's p down by up to 0.6 in the five where those were compared, while another choice of orbitals often changes a share by 10 to 60% of itself."}, "notes": ["Our DFT code projects the states on free atoms' orbitals, made orthogonal by Löwdin's method, and our own script averages over energy, so counts and shares are approximate.", "A shell's centre is the mean energy of the middle 80% of its filled states, over all its element's atoms, and its marks are the means around their 10% and 90% points. Its count includes its share of the bonds, so a formally empty shell has one too.", "What a shell has below the lowest energy that is counted, as in the 2s bands of N, O and F, is left out, so its count can be short.", "Energies are from the valence-band top, and states are counted down to −12 eV, or −17 for Sn 5s. A shell may have gaps between its marks, so its centre is a mean and needn't be a level. Weight in a distant band can pull a mark far out, and the centre too.", "The U lowers the filled states of the shell that it acts on and raises the empty ones, so these figures depend on its size.", "The shares of the highest filled and the lowest empty state are means over any states that are degenerate with them. Those within 0.3 eV can differ, since a flatter band nearby can outweigh that state.", "The rest of the states lies in shells that aren't named, such as most elements' outer s, or in no orbital, as between the atoms. Most metals' empty p shells aren't projected on, so their neighbours' counts and shares take in part of that weight.", "These states are calculated without spin–orbit coupling, which would split Sn 5p.", "The remaining notes are on the crystal's structure and ground state.", "In our tests on oxides, the gap in r²SCAN with a U missed measured ones by 0.5 eV on average, and was about as often too wide as too narrow.", "r²SCAN+U can choose the wrong magnetic order, or give one to a crystal that really has none."], "caution": "The crystal's structure or ground state is in some doubt; see the notes after the results.", "structure": {"cell": {"a": 5.094, "c": 13.772}, "sites": [["Co", "3a", 0, 0, 0], ["Co", "3a", 0, 0, 0.4843], ["Fe", "3a", 0, 0, 0.6951], ["Sn", "3a", 0, 0, 0.2019], ["O", "9b", 0.0125, 0.3677, 0.2622], ["O", "9b", 0.0435, 0.6731, 0.7565]], "relaxed_in": "r²SCAN+U (U = 2.3 eV on Co and 2.5 eV on Fe)", "starting_structure": "a calculated one from the Alexandria database"}, "values": {"filled_shells": {"Co 3d": {"electrons_per_atom": 7.1, "centre_eV": -2.54, "lower_mark_eV": -5.3, "upper_mark_eV": -0.5}, "Fe 3d": {"electrons_per_atom": 5.6, "centre_eV": -6.01, "lower_mark_eV": -7.3, "upper_mark_eV": -2.2}, "Sn 5s": {"electrons_per_atom": 0.6, "centre_eV": -6.97, "lower_mark_eV": -8.1, "upper_mark_eV": -3.0}, "Sn 5p": {"electrons_per_atom": 0.9, "centre_eV": -4.75, "lower_mark_eV": -6.6, "upper_mark_eV": -2.0}, "O 2p": {"electrons_per_atom": 5.1, "centre_eV": -3.34, "lower_mark_eV": -6.2, "upper_mark_eV": -0.9}}, "shares_within_0.3_eV_of_the_valence_band_top_percent": {"Co 3d": 52, "O 2p": 42, "Fe 3d": 3, "the rest": 2}, "shares_within_0.3_eV_of_the_conduction_band_bottom_percent": {"Fe 3d": 68, "Co 3d": 19, "O 2p": 8, "Sn 5s": 2, "the rest": 3}, "shares_of_the_highest_filled_state_percent": {"Co 3d": 50, "O 2p": 43, "Fe 3d": 5, "the rest": 1}, "shares_of_the_lowest_empty_state_percent": {"Fe 3d": 74, "Co 3d": 14, "O 2p": 4, "Sn 5s": 4, "the rest": 3}, "other_spins_edge_below_the_valence_band_top_eV": 0.1, "other_spins_edge_above_the_conduction_band_bottom_eV": 0.44, "top_and_bottom_have_opposite_spins": true}, "ground_state": {"method": "r²SCAN+U", "program": "our DFT code", "energy_above_hull_meV_per_atom": 84, "magnetic_order": "ferrimagnetic"}, "notes_on_the_results": {"notes": ["The remaining notes are on the crystal's structure and ground state.", "The electrons with a U may settle in several states, and this is the lowest that a search found in this cell."]}, "run_times": {"this_property": ["Our DFT code, r²SCAN+U single point with density of states (10 atoms, 6×6×6 k-mesh, 13×13×13 k-mesh for the density of states, spin-polarised): 64 s on 16 vCPUs (AMD EPYC)."]}}